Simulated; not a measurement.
{"formula": "CaLa2Zn", "space_group": "P4mm", "property": "magnetic ground state among collinear orders", "method": {"name": "r²SCAN", "program": "dft", "known_error": "On metals with no moment on V to Ni or in an f shell in our tests, it told rightly whether a magnet has a net moment or is an antiferromagnet in 4 of 7, gave moments to 7 of 18 that have no magnetic order, and made weak magnets' moments several times too large. Its competing phases and elements may have used any of our builds. Put on one zero, their energies agreed within 0.13 meV per atom in nine of ten, but about one magnetic run in fifty ended in another state."}, "notes": ["The moments are spins alone, and a site's is that within a sphere whose radius is about 0.4 of its atom's shortest bond.", "A label such as La1 counts that element's sites, in the structure's order.", "r²SCAN can give a metal moments that are too large, or that the real one lacks, and can choose the wrong order."], "caution": "Some of these results are doubtful; see the notes after them.", "values": {"magnetic_order": "ferromagnetic", "kind_of_order_is_decided_in_this_method": true, "net_moment_μB_per_formula_unit": 0.71, "magnetisation_T": 0.064, "site_moments_μB": {"La1": 0.13, "La2": 0.32, "Zn": -0.03}, "spin_polarisation_at_fermi_level_percent": -21, "list_of_orders": [{"order": "parallel spins", "energy_meV_per_magnetic_atom": 0}, {"order": "spins opposed in all of the La2–La2 pairs at 9.39 Å", "energy_meV_per_magnetic_atom": 3.7}, {"order": "no moments", "energy_meV_per_magnetic_atom": 31}]}, "structure": {"cell": {"a": 3.711, "c": 9.404}, "sites": [["Ca", "1a", 0, 0, 0], ["La", "1a", 0, 0, 0.3905], ["La", "1b", 0.5, 0.5, 0.6708], ["Zn", "1b", 0.5, 0.5, 0.1915]], "relaxed_in": "r²SCAN", "starting_structure": "a calculated one from the Alexandria database"}, "ground_state": {"method": "r²SCAN", "program": "dft", "energy_above_hull_meV_per_atom": 59}, "notes_on_the_results": {"notes": ["By their coarse meshes of k-points, the list's energies can be several meV off.", "The polarisation is averaged over about 0.1 eV, and is negative since it favours the minority spin.", "This is the lowest state found from eight collinear starts. The list's distances and energies, per magnetic atom, are from rougher runs with fewer k-points, on the structure relaxed from parallel spins. With the full k-points, and relaxed only where that promised a gain, the best other state lies 4.7 meV per magnetic atom higher. The atoms that count as magnetic here are half of the La."]}}